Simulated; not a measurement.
{"formula": "Ba2SiO4", "space_group": "Pnma", "property": "relaxed structure and ground state", "method": {"name": "PBEsol", "program": "VASP 6.6.1", "in_general": "The crystal is relaxed with density functional theory in VASP, a plane-wave PAW code, using PBEsol, a GGA functional, with spin. DFT starts from a learned potential's guess (PET-MAD or PET-OMat) where that lies near the starting structure, and from the starting structure too where the guess goes far. A few collinear magnetic orders are tried wherever a moment survives, and the relaxation keeps the starting symmetry unless such an order lowers it. All this is at 0 K, for perfectly ordered crystals, without zero-point energy, spin–orbit coupling, a Hubbard U or long-range dispersion forces. VASP gives the energies, forces and stresses, and our own optimiser moves the atoms and the cell, with the stress corrected for the finite cutoff."}, "values": {"volume_Å3_per_atom": 15.64, "density_g_per_cm3": 5.56, "formation_energy_eV_per_atom": -3.078, "band_gap_eV": 4.88, "least_direct_gap_eV": 4.88, "magnetic_order": "none"}, "structure": {"cell": {"a": 7.461, "b": 5.755, "c": 10.202}, "sites": [["Ba", "4c", 0.0084, 0.25, 0.1942], ["Ba", "4c", 0.3403, 0.25, 0.9173], ["Si", "4c", 0.2728, 0.25, 0.579], ["O", "4c", 0.193, 0.25, 0.4273], ["O", "4c", 0.4923, 0.25, 0.5833], ["O", "8d", 0.1922, 0.0156, 0.6497]], "relaxed_in": "PBEsol", "starting_structure": "a calculated one from the Materials Project", "before_relaxation": {"space_group": "Pnma", "cell": {"a": 7.559, "b": 5.828, "c": 10.284}, "sites": [["Ba", "4c", 0.0081, 0.25, 0.1937], ["Ba", "4c", 0.3398, 0.25, 0.9149], ["Si", "4c", 0.2717, 0.25, 0.5801], ["O", "4c", 0.1927, 0.25, 0.4303], ["O", "4c", 0.4873, 0.25, 0.5839], ["O", "8d", 0.1935, 0.0198, 0.6509]]}}, "notes_on_the_results": {"notes": ["Relaxed Ba₂SiO₄: space group Pnma, 28 atoms in the primitive cell, 15.64 Å³ per atom, 5.56 g/cm³", "Neighbours: Ba1 has 9 O at 2.66 to 3.09 Å. Ba2 has 10 O at 2.60 to 3.24 Å and 1 Si at 3.23 Å [1 more O at 3.59 Å]. Si has 4 O (3 at 1.64 and 1 at 1.66 Å) [SiO₄ tetrahedron, angles 106 to 113°]. O1 has 1 Si at 1.66 Å and 5 Ba at 2.66 to 3.07 Å. O2 has 1 Si at 1.64 Å and 4 Ba (1 at 2.60, 1 at 2.83 and 2 at 3.09 Å). O3 has 1 Si at 1.64 Å and 5 Ba at 2.67 to 3.24 Å. The shortest Ba–Ba distance is 3.76 Å.", "Formation energy: −3.078 eV per atom, from bcc Ba (space group Im-3m), Si (space group Fd-3m) and O₂ molecules.", "Magnetism: no moments survive from a start with parallel spins.", "Band gap (PBEsol): 4.88 eV, direct, at Γ. The valence bands are as high at a point near k = (0, 0.27, 0), to within 0.01 eV. Here k is in the reciprocal axes of the conventional cell."]}, "run_times": {"this_calculation": ["VASP, PBEsol single point, 2 runs (28 atoms): 87 s (48 k-points) and 94 s (12 k-points, spin-polarised, light settings) on 32 vCPUs.", "The learned potential PET-OMat, finite-difference Hessian to precondition DFT's relaxation (28 atoms): 13 s on 4 vCPUs (Intel Xeon).", "VASP, PBEsol relaxation (28 atoms, 12 k-points, 4 steps): 7.2 min on 32 vCPUs (AMD EPYC).", "VASP, PBEsol single point with band energies (28 atoms, 24 k-points, bands at 69 k-points): 4.3 min on 32 vCPUs (Intel Xeon).", "Together these used 7.7 vCPU-hours."]}}